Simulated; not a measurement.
{"formula": "ScFe2P2", "space_group": "I4/mmm", "property": "electric field gradients and quadrupole couplings", "method": {"name": "r²SCAN", "program": "dft", "known_error": "In our tests on 74 crystals, 83 quadrupole couplings of various elements lay typically 10% from the measured ones, and within 25% four times in five, though small ones can be far off."}, "notes": ["The gradients are for atoms at rest. Vzz is the tensor's principal value of largest size. A coupling is the size of eQVzz/h, for the isotope's tabulated quadrupole moment Q (Stone, IAEA, INDC(NDS)-0833, 2021).", "The remaining notes are on the crystal's structure and ground state.", "r²SCAN puts the magnetic metals Cr, Fe and Co too low in energy beside many of their compounds, so one that has been made can seem unstable, most of all where that element is among its competing phases."], "caution": "Some of these results are doubtful; see the notes after them.", "values": {"sites": {"Sc": {"Vzz_1e21_V_per_m2": -1.88, "asymmetry": 0.0, "Vzz_axis": "along c", "isotope": "45Sc", "quadrupole_coupling_size_MHz": 9.99, "highest_NQR_line_MHz": 2.14}, "Fe": {"Vzz_1e21_V_per_m2": -0.7, "asymmetry": 0.0}, "P": {"Vzz_1e21_V_per_m2": 4.41, "asymmetry": 0.0}}}, "structure": {"cell": {"a": 3.73, "c": 9.069}, "sites": [["Sc", "2a", 0, 0, 0], ["Fe", "4d", 0, 0.5, 0.25], ["P", "4e", 0, 0, 0.3723]], "relaxed_in": "r²SCAN", "starting_structure": "a calculated one from the Open Quantum Materials Database"}, "ground_state": {"method": "r²SCAN", "program": "dft", "energy_above_hull_meV_per_atom": 25, "magnetic_order": "none"}, "notes_on_the_results": {"notes": ["At Fe and P, a coarser mesh of k-points may change the gradient by up to a quarter, or by 0.04 × 10²¹ V/m² where it is small."]}, "run_times": {"this_property": ["r²SCAN single point with electric field gradients, 2 runs (5 atoms): 13 s (3,087 k-points) and 25 s (6,561 k-points) on 4 vCPUs (AMD EPYC)."]}}